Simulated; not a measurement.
{"formula": "BaCu3Ti4O12", "space_group": "Im-3", "property": "electric field gradients and quadrupole couplings", "method": {"name": "r²SCAN+U (U = 3 eV on Cu and 1.4 eV on Ti)", "program": "dft", "known_error": "In our tests on 74 crystals, none a known magnet or with a U, 83 quadrupole couplings lay typically 10% from the measured ones, but small ones can be far off, and in four salts with nearly degenerate d orbitals Fe's Mössbauer splittings were mostly 1.6 to 3 times too large."}, "notes": ["The gradients are for atoms at rest. Vzz is the tensor's principal value of largest size. A coupling is the size of eQVzz/h, for the isotope's tabulated quadrupole moment Q (Stone, IAEA, INDC(NDS)-0833, 2021).", "The gradients are those of the magnetic state, whose order, uneven filling of the orbitals or slight distortion can give a site a gradient or an asymmetry that the structure's symmetry forbids. Where it makes a site's atoms differ, the largest is given. An NQR line leaves out the hyperfine field of that order, which would split it.", "The remaining notes are on the crystal's structure and ground state.", "In our tests on ten oxides and oxychlorides of divalent Cu, the gap in r²SCAN with a U missed measured ones by 0.4 eV on average, and was from 1.0 too narrow to 0.4 too wide.", "r²SCAN+U can choose the wrong magnetic order, or give one to a crystal that really has none."], "caution": "The crystal's structure or ground state is in some doubt; see the notes after the results.", "structure": {"cell": {"a": 7.495}, "sites": [["Ba", "2a", 0, 0, 0], ["Cu", "6b", 0, 0.5, 0.5], ["Ti", "8c", 0.25, 0.25, 0.25], ["O", "24g", 0, 0.1839, 0.3083]], "relaxed_in": "r²SCAN+U (U = 3 eV on Cu and 1.4 eV on Ti)", "starting_structure": "a calculated one from the Open Quantum Materials Database"}, "values": {"sites": {"Ba": {"Vzz_1e21_V_per_m2": 0.0}, "Cu": {"Vzz_1e21_V_per_m2": -13.2, "asymmetry": 0.02, "Vzz_axis": "along ⟨100⟩", "isotope": "63Cu", "quadrupole_coupling_size_MHz": 70.3, "highest_NQR_line_MHz": 35.1}, "Ti": {"Vzz_1e21_V_per_m2": 0.62, "asymmetry": 0.0, "isotope": "49Ti", "quadrupole_coupling_size_MHz": 3.68, "highest_NQR_line_MHz": 0.789}, "O": {"Vzz_1e21_V_per_m2": -3.99, "asymmetry": 0.49, "isotope": "17O", "quadrupole_coupling_size_MHz": 2.47, "highest_NQR_line_MHz": 0.711}}}, "ground_state": {"method": "r²SCAN+U", "program": "dft", "energy_above_hull_meV_per_atom": 74, "magnetic_order": "antiferromagnetic"}, "notes_on_the_results": {"notes": ["Among the atoms of Cu, Vzz lies along 3 different directions.", "By Löwdin's projections, Cu's d orbitals hold 9.27 electrons, and dxy + dx²−y² − (dxz + dyz)/2 − dz² is −0.65, with z along the axis of Vzz. These counts move charge from anions to cations, so they compare only between sites with like neighbours, and to about 0.03 electron. A positive imbalance makes Vzz more positive, but uneven p orbitals, which aren't counted, often outweigh it.", "The remaining notes are on the crystal's structure and ground state.", "The electrons with a U may settle in several states, and this is the lowest that a search found in this cell."]}, "run_times": {"this_property": ["r²SCAN+U single point with electric field gradients (40 atoms, 108 k-points, spin-polarised): 25 s on 16 vCPUs (AMD EPYC).", "r²SCAN+U single point (40 atoms, 108 k-points, spin-polarised): 30 s on 16 vCPUs (AMD EPYC).", "Together these used 15 vCPU-minutes."]}}